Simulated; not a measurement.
{"formula": "MgNiO3", "space_group": "Pnma", "property": "lattice thermal conductivity", "of": {"temperature_K": 300}, "method": {"name": "harmonic phonons by finite displacements in r²SCAN+U", "program": "Our DFT code for the forces and phonopy 4.13 for the interpolation, with our own scripts for the force constants and sums", "known_error": "In our tests of r²SCAN, 11 of 136 crystals with a measured structure had an imaginary mode, and in 7 crystals whose lowest mode was at 20i to 73i cm⁻¹, VASP's lay within 9 cm⁻¹ of it."}, "notes": ["The remaining notes are on the crystal's structure and ground state.", "In a compound of low-spin Fe, Co or Ni without moments, the gap in r²SCAN+U can be too wide as well as too narrow."], "caution": "Some of these results are doubtful; see the notes after them.", "structure": {"cell": {"a": 5.105, "b": 7.073, "c": 4.861}, "sites": [["Mg", "4c", 0.0731, 0.25, 0.4749], ["Ni", "4a", 0, 0, 0], ["O", "4c", 0.4451, 0.25, 0.6305], ["O", "8d", 0.1981, 0.5681, 0.6912]], "relaxed_in": "r²SCAN+U (U = 2.4 eV on Ni)", "starting_structure": "a guess, made by putting other elements into a known structure and scaling its cell"}, "values": {"conductivity_W_per_m_K": null}, "ground_state": {"method": "r²SCAN+U", "program": "our DFT code", "energy_above_hull_meV_per_atom": 172, "magnetic_order": "none"}, "notes_on_the_results": {"notes": ["No conductivity was calculated, since the Boltzmann equation needs every phonon to be real.", "There are imaginary modes at 1 of the 8 wavevectors that were calculated. The lowest calculated mode is 45i cm⁻¹ at Γ. It has 63% of its kinetic energy on O and 27% on Mg. O moves furthest. So the crystal would distort at 0 K, unless zero-point motion prevents it. Heat can make such a structure stable, which harmonic phonons can't show.", "The remaining notes are on the crystal's structure and ground state.", "Another structure of this formula, one built by analogy with a form of MgMnO₃, in space group R-3, lies 94 meV per atom below the crystal."]}, "run_times": {"this_property": ["Our DFT code, r²SCAN+U single point (20 atoms, 288 k-points): 37 s on 4 vCPUs (AMD EPYC).", "Our DFT code, r²SCAN+U single point, 80 runs: from 17 s (20 atoms, 288 k-points) to 1.7 min (40 atoms, 144 k-points) on 16 vCPUs (AMD EPYC), summing to 63 min.", "Our DFT code, r²SCAN+U DFPT permittivity and Born charges with their ground state (20 atoms, 216 k-points, 512-point k-mesh for the density and further k-points of its own for the field's response): 2.1 min on 16 vCPUs (AMD EPYC).", "phonopy, phonon spectrum and thermal properties from given force constants (20 atoms): 6 s on 4 vCPUs (AMD EPYC).", "phonopy, phonon density of states from given force constants (20 atoms): 3 s on 4 vCPUs (AMD EPYC).", "Together these used 17 vCPU-hours."]}}